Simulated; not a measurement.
{"formula": "CsH", "space_group": "Fm-3m", "property": "relaxed structure and ground state", "method": {"name": "vdW-DF2", "program": "VASP 6.6.1", "in_general": "The crystal is relaxed with density functional theory in VASP, a plane-wave PAW code, using vdW-DF2, a nonlocal van der Waals functional, with spin. DFT starts from a learned potential's guess (PET-MAD or PET-OMat) where that lies near the starting structure, and from the starting structure too where the guess goes far. A few collinear magnetic orders are tried wherever a moment survives, and the relaxation keeps the starting symmetry unless such an order lowers it. All this is at 0 K, for perfectly ordered crystals, without zero-point energy, spin–orbit coupling or a Hubbard U. VASP gives the energies, forces and stresses, and our own optimiser moves the atoms and the cell, with the stress corrected for the finite cutoff."}, "values": {"volume_Å3_per_atom": 33.59, "density_g_per_cm3": 3.31, "formation_energy_eV_per_atom": -0.314, "band_gap_eV": 2.34, "least_direct_gap_eV": 2.34, "magnetic_order": "none"}, "structure": {"cell": {"a": 6.453}, "sites": [["Cs", "4a", 0, 0, 0], ["H", "4b", 0.5, 0.5, 0.5]], "relaxed_in": "vdW-DF2", "starting_structure": "a measured one from the Crystallography Open Database", "before_relaxation": {"space_group": "Fm-3m", "cell": {"a": 6.376}, "sites": [["Cs", "4a", 0, 0, 0], ["H", "4b", 0.5, 0.5, 0.5]]}}, "measured": ["Measured at an unlisted temperature: a = 6.376 Å (Wyckoff, Crystal Structures, volume 1, 1963; COD 9008622). The relaxed volume is 3.7% larger."], "notes_on_the_results": {"notes": ["Relaxed CsH: space group Fm-3m, 2 atoms in the primitive cell, 33.59 Å³ per atom, 3.31 g/cm³", "Neighbours: Cs has 6 H at 3.23 Å [CsH₆ octahedron]. H has 6 Cs at 3.23 Å.", "Formation energy: −0.314 eV per atom, from bcc Cs (space group Im-3m) and H₂ molecules.", "Magnetism: no moments survive from a start with parallel spins.", "Band gap (vdW-DF2): 2.34 eV, direct, at L."]}, "run_times": {"this_calculation": ["VASP, vdW-DF2 single point (2 atoms, 4×4×4 k-mesh, spin-polarised, light settings): 15 s on 16 vCPUs (Intel Xeon).", "The learned potential PET-OMat, finite-difference Hessian to precondition DFT's relaxation, 2 runs (2 atoms): 8 to 10 s each on 4 vCPUs (AMD EPYC).", "VASP, vdW-DF2 relaxation, 2 runs (2 atoms): 38 s (7×7×7 k-mesh, 3 steps) and 51 s (4×4×4 k-mesh, 4 steps) on 16 vCPUs (Intel Xeon).", "VASP, vdW-DF2 single point with band energies (2 atoms, 5×5×5 k-mesh, bands at 73 k-points): 23 s on 16 vCPUs (Intel Xeon).", "Together these used 35 vCPU-minutes."]}}